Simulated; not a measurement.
{"formula": "Ba2AsSe3Br", "space_group": "Pnma", "property": "point defect", "of": {"defect": "Br vacancy"}, "method": {"name": "r²SCAN+rVV10 supercell at one k-point, searched from several starting structures in PBEsol, corrected for its size, and set against HSE06's band edges", "program": "VASP 6.6.1, with our DFT code for the band edges and the permittivity, and pydefect 0.10.1 for the correction", "known_error": "Seven anion vacancies' levels were 0.6 eV from measured ones on average; formation energies were 0.5 eV off for Schottky and Frenkel pairs, nearly all in halides, and a like calculation of neutral oxygen vacancies was 0.8 eV off."}, "notes": ["Charges from +1 to −1 were calculated, in a supercell of 56 atoms whose images lie 12.3 Å apart. There, at one mean-value k-point, away from Γ, VASP relaxed seven defect structures with PBEsol, and then, with r²SCAN+rVV10, the best at each charge that the defect held. A relaxation stops, often at its first step in the second functional, once it is predicted to gain under 4 meV more in the first or 8 meV in the second, and that gain is counted. One that runs out of steps may have up to 50 meV left. The size correction (after Kumagai and Oba) uses a static permittivity of 9 to 25 by axis.", "Br₂ is taken as no richer than at 1000 K and 1 bar, and all else is at 0 K.", "The remaining notes are on the crystal's structure and ground state.", "The gap in r²SCAN+rVV10 is typically 20 to 30% too narrow, by our tests."], "caution": "Some of these results are doubtful; see the notes after them.", "values": {"host_band_gap_eV": 2.59, "stable_charges": [1, -1], "further_charges_may_be_stable": true, "transition_levels": [{"charges": "+1/-1", "above_valence_band_eV": 1.89, "below_conduction_band_eV": 0.7}], "formation_energy_with_fermi_level_at_valence_band_top_eV": {"+1": 0.21, "-1": 3.99}, "formation_energy_with_fermi_level_in_mid_gap_eV": 1.5, "growth_for_these_energies": {"favours_the_defect": "most", "chemical_potentials_from_elements_at_0_K_eV": {"Br": -1.75}, "in_equilibrium_with": ["elemental As", "solid BaSe from the Materials Project", "solid Ba₂As₂Se₅ from the Materials Project"]}, "opposite_growth": {"chemical_potentials_from_elements_at_0_K_eV": {"Br": -1.4}, "in_equilibrium_with": ["solid BaBr₂ from the Materials Project", "solid Ba₂As₂Se₅ from the Materials Project", "solid BaSe₃ from the Materials Project"], "adds_to_formation_energy_eV": 0.35}}, "structure": {"cell": {"a": 12.281, "b": 7.091, "c": 9.993}, "sites": [["Ba", "4c", 0.1291, 0.25, 0.1421], ["Ba", "4c", 0.1592, 0.25, 0.6901], ["As", "4c", 0.4117, 0.25, 0.9715], ["Se", "4c", 0.395, 0.25, 0.2089], ["Se", "8d", 0.209, 0.0017, 0.4175], ["Br", "4c", 0.4479, 0.25, 0.6081]], "relaxed_in": "r²SCAN+rVV10", "starting_structure": "a calculated one from the Open Quantum Materials Database"}, "ground_state": {"method": "r²SCAN+rVV10", "program": "our DFT code", "energy_above_hull_meV_per_atom": 0, "magnetic_order": "none"}, "notes_on_the_results": {"notes": ["Aligned by the mean electrostatic potential, HSE06's valence-band top lies 0.31 eV below r²SCAN+rVV10's, and its conduction-band bottom 0.24 eV above r²SCAN+rVV10's, whose gap is 2.04 eV with the supercell's settings. Unless it is said below, a deep level stays put while those edges move, so its depth changes by that edge's shift.", "The level (+1/−1) takes more than one electron at once (negative U), and there the charge 0 lies 0.41 eV higher with its electron self-trapped (and its self-interaction taken out).", "At a charge of +1, its 5 nearest Ba (at first 3.29 to 3.69 Å away) move about 0.15 Å outwards, its nearest As (at first 3.66 Å away) moves about 0.1 Å inwards, and its 2 nearest Se (at first 3.92 Å away) move about 0.15 Å inwards. At a charge of −1, one As atom nearby moves 1.4 Å towards the site, and then has 2 Se at 2.39 Å.", "The following capture's numbers are only for information, and aren't settled, since one of its two states is never stable. At a charge of 0 the defect can capture a hole from the valence-band top, which frees 2.30 eV. The atoms then move, by 5.3 amu^½ Å in mass-weighted distance, and give 0.56 eV to phonons, so the emission peaks at 1.74 eV. Of that relaxation, 0.15 eV is the correction for the cell's size, mostly for the ions' polarisation beyond it. The motion and its forces are only those within the cell. By the forces that set off that motion, the phonons' mean energy is 18 meV, and so the Huang–Rhys factor is 31. That makes the band 0.24 eV wide at half its height in the cold, and 0.41 eV at 300 K. The two states' parabolas cross 1.4 eV up, which is the classical barrier to capture without light. Any error in HSE06's gap passes into these energies. This capture is at the level (+1/0), 2.30 eV above the valence-band top and 0.29 eV below the conduction-band bottom. That isn't among the levels above, since the state at a charge of 0 misses being stable by 0.41 eV where it comes nearest. In that state the electron traps itself. 28% of its orbital is on one As, with 37% in all on three Se nearby. The As's 3 bonds to Se, of 2.38 Å, lengthen by 0.10 Å.", "With the Fermi level at the conduction-band bottom, Se on Br's site and a distant vacancy of Se together cost 1.4 eV less, so there this vacancy may turn into such a pair.", "With the Fermi level at the valence-band top, the formation energy is 2.51 eV at a charge of 0. By these runs that charge is never stable.", "Only the nearest neighbours are listed, so longer bonds may be left out. HSE06 often makes so wide a gap too narrow, by a few tenths of an eV or, in the widest, by over 2 eV, so levels may lie further from one edge or both than is given, and one just inside the true gap may be missed. The edges' error also passes into the formation energies of charged states, and of those with a shallow or localised carrier."]}, "run_times": {"this_property": ["Our DFT code, r²SCAN single point (28 atoms, 12 k-points): 19 s on 4 vCPUs (Intel Xeon).", "Our DFT code, r²SCAN single point (28 atoms, 54 k-points): 11 s on 16 vCPUs (AMD EPYC).", "Our DFT code, r²SCAN single point with band energies, 3 runs (28 atoms): from 14 s (24 k-points, bands at 4 k-points) to 52 s (12 k-points, bands at 49 k-points) on 16 vCPUs (Intel Xeon), summing to 99 s.", "Our DFT code, HSE06 single point with band energies (28 atoms, 12 k-points, bands at 3 k-points): 6.1 min on 32 vCPUs (Intel Xeon).", "Our DFT code, r²SCAN DFPT Γ-point phonons, permittivity and Born charges with their ground state (28 atoms, 24 k-points, 72-point k-mesh for the density and further k-points of its own for the field's response): 9.6 min on 16 vCPUs (Intel Xeon).", "Our DFT code, r²SCAN DFPT Γ-point phonons with their ground state (28 atoms, 72 k-points): 7.7 min on 16 vCPUs (Intel Xeon).", "pydefect, finite-size charge corrections, 9 runs: 2 to 3 s each on 4 vCPUs (AMD EPYC), summing to 22 s.", "Its runs, timed or not, include those on the perfect crystal, and any on an element, but not those behind its hull of competing phases."]}}